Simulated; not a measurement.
{"property": "adsorption energy beyond DFT", "adsorbate": "HfCl4", "adsorbate_name": "hafnium tetrachloride", "adsorbate_formula": "Cl4Hf", "surface": "α-quartz SiO₂(10-10) with 7.6 vicinal silanols per nm²", "series": ["Adsorption of the compounds MCl4 on α-quartz SiO₂(10-10) with 7.6 vicinal silanols per nm², changing the central atom M", "Adsorption of HfCl4 on hydroxylated SiO₂, changing its form and face"], "definition": "The energy of the slab with one adsorbate, less those of the relaxed clean slab and the free adsorbate, so that a negative one means binding. It has no zero-point, thermal or spin–orbit term.", "slab": "The slab was cut from the bulk crystal, with six planes of Si. Its lowest layers are held at the bulk's places, and their cut bonds are capped with OH. Its top was annealed with the learned potential PET-MAD-S 1.6, and r²SCAN+rVV10 then chose among several forms. Its cell has 30 Si, 70 O and 20 H, and one adsorbate on one side, which is 0.76 per nm².", "structures": "A value beyond DFT is from single points on r²SCAN+rVV10's lattice and structures, and not at its own minimum. The structure with the adsorbate is the lowest found in which it stays whole, from poses that learned potentials proposed. Its Hf is bonded to 1 O of the surface. It accepts 1 hydrogen bond.", "methods": {"RPA": "Exact exchange and the RPA's correlation on PBEsol's orbitals, with PAW, cutoffs of 570 eV for the orbitals and 200 eV for the response, and the DFT code's own corrections for that cutoff and for the mesh. It takes the whole slab, without spin, in a cell 24 Å high, with the Γ point, and the free adsorbate in a box. rSE adds renormalised single excitations.", "CCSD(T)-corrected": "The slab's value in RPA+rSE, plus CCSD(T)'s less RPA+rSE's on the slab's atoms that lie round the adsorbate, which are cut alike from the clean slab. With H on their 12 cut bonds they make a cluster of 5 separate pieces, H8O5Si3, H4OSi and 3 × H2O. CCSD(T) is MP2, extrapolated from triple- and quadruple-zeta sets with half of the counterpoise correction, plus its difference from MP2 in the smaller set, with frozen cores, frozen natural orbitals and a tolerance of 1 meV. The sets are correlation-consistent, with diffuse functions on Cl and O, and core–valence ones on Hf, with a pseudopotential past Ni. The cluster's RPA is extrapolated like its MP2, and its functionals take the larger set.", "the functionals": "Plane-wave PAW DFT, with a dipole correction and Gaussian smearing of 0.01 eV, extrapolated to none. r²SCAN+rVV10 relaxed the slabs at a cutoff of 570 eV with the Γ point. rev-vdW-DF2, RPBE-D3, HSE06-D3 and ωB97M-V are self-consistent single points on those structures, at 510 eV (570 for ωB97M-V). D3 is the dftd3 library's, with zero damping for RPBE and Becke–Johnson damping for HSE06. The free adsorbate is in a box, at Γ. The DFT code's cutoffs are the middle of a smooth edge, and its single points have its search for lower electronic states. The slab's runs have no spin, and that with the adsorbate was tested for a magnetic state."}, "known_errors": {"beyond DFT": "This sort of face and adsorbate is unchecked against measurements. Against 14 measured energies of small molecules on hydroxylated silica, CCSD(T)-corrected erred by 0.43 eV (79%) on average, nearly all by binding too strongly, which missed our marks; r²SCAN+rVV10 erred by 0.51 eV (95%) in the same cases. All but one set a powder against the best site of one patch of glass, which is a hollow or a strained Si. In tests of convergence alone, a finer mesh or a higher response cutoff moved the RPA by 0.01 eV (1%) on average. A larger cluster moved the corrected value by 0.01 eV (1%). It also keeps the difference between RPA+rSE in plane waves and in Gaussians, which was 0.02 eV (2%) on average and 0.09 eV at most.", "the functionals": "Against 14 measured energies of small molecules on hydroxylated silica, r²SCAN+rVV10 failed our check. It missed them by 0.51 eV on average (95% of their mean), mostly binding too strongly, and changes between like cases by 0.30 eV (326%). The other methods' errors in the energies were 83% in rev-vdW-DF2, 78% in RPBE-D3, 101% in HSE06-D3 and 93% in ωB97M-V. All but one of those cases set a powder against the best site of a small patch of glass, which has deep hollows and strained Si. They leave out additions across a Si–O bond, by a rule made after the first results. On quartz, the one crystal, r²SCAN+rVV10's error was 5%. None of those adsorbates had Cl or Hf. In 76 adsorptions of molecules on silicon and, less often, its oxide and nitride, mostly weak ones, the mean differences from our values corrected to CCSD(T) were 8% (0.05 eV) for r²SCAN+rVV10, 10% for rev-vdW-DF2, 12% for ωB97M-V, 15% for RPBE-D3 and 17% for HSE06-D3. In 70 random cases, two searches that were at least as thorough as this one differed by over 0.05 eV in five (by up to 1.2 eV, or about 50%), and in a sixth only one of them found a minimum with the molecule whole. So a lower structure is missed in a few per cent or more. In 25 cases, 1.3 to 2 times the area moved the energy by 0.02 eV on average (1%), and 0.19 at most. In 27 cases on nine crystalline faces, a slab half as thick again moved it by 0.01 eV on average (1%) and 0.08 at most, but on rutile TiO₂(110) the thickness moved it by up to 0.3 eV (12%)."}, "adsorption_energy_eV": {"CCSD(T)-corrected": -0.95, "RPA+rSE": -0.98, "RPA": -0.81, "r²SCAN+rVV10": -1.02, "rev-vdW-DF2": -0.79, "RPBE-D3": -0.7, "HSE06-D3": -1.08, "ωB97M-V": -1.06}, "agreement": "All the methods agree on the sign.", "by_how_much_each_binds_more_than_that_CCSD(T)_value_percent": {"RPA+rSE": 3, "RPA": -15, "r²SCAN+rVV10": 7, "rev-vdW-DF2": -17, "RPBE-D3": -26, "HSE06-D3": 14, "ωB97M-V": 12}, "parts_of_RPA+rSE_eV": {"without_correlation": 0.19, "RPA_correlation": -1.0, "single_excitations": -0.17}, "the_cluster": {"adsorption_energy_on_it_alone_eV": {"r²SCAN+rVV10": -0.86, "ωB97M-V": -0.85, "Hartree–Fock": -0.13, "MP2": -0.85, "RPA": -0.68, "RPA+rSE": -0.84, "CCSD(T)": -0.81}, "the_slab's_CCSD(T)_value_with_r²SCAN+rVV10_in_place_of_RPA+rSE_eV": -0.97, "whole_counterpoise_correction_of_extrapolated_MP2_eV": 0.025, "largest_T1_diagnostic": 0.014, "structure": {"about": "In Å, with z along the outward normal. The cluster's last 12 H are its caps.", "adsorbate": ["Hf 0.00 0.00 0.00", "Cl 0.23 -0.29 2.29", "Cl -1.96 1.24 -0.03", "Cl 1.98 1.31 -0.21", "Cl -0.34 -2.26 -0.51"], "cluster": ["O 0.76 0.30 -4.80", "O -1.24 -1.34 -4.05", "Si 1.45 -3.42 -3.78", "Si 4.12 1.30 -3.86", "Si -2.82 -1.06 -3.83", "Si 0.18 -0.68 -3.65", "O 1.22 -1.87 -3.36", "O -0.70 2.64 -2.70", "O 0.92 -4.42 -2.61", "O 3.60 0.31 -2.67", "H -1.56 2.78 -2.28", "H 0.05 -4.25 -2.20", "H 3.10 0.69 -1.93", "O 0.03 0.23 -2.28", "O -4.01 2.55 -2.27", "O -2.27 -4.50 -2.25", "H -0.23 1.19 -2.47", "H -4.41 3.44 -2.29", "H -2.66 -3.60 -2.25", "H 1.47 0.36 -5.44", "H 0.76 -3.70 -5.06", "H 2.92 -3.62 -3.91", "H 3.39 0.98 -5.11", "H 5.58 1.09 -4.08", "H 3.92 2.71 -3.46", "H -3.54 -1.35 -5.10", "H -2.96 0.37 -3.46", "H -3.30 -1.93 -2.73", "H -0.38 3.24 -3.38", "H -4.01 2.06 -3.09", "H -2.32 -5.01 -3.06"]}}, "run_times": ["r²SCAN+rVV10 and ωB97M-V on capped clusters or the free adsorbate, in a quadruple-zeta basis, in the DFT code (36 atoms): 15 s on one H200.", "r²SCAN+rVV10 and ωB97M-V on capped clusters or the free adsorbate, in a quadruple-zeta basis, in the DFT code (5 atoms): 5 s on 16 vCPUs (AMD EPYC).", "MP2 on capped clusters or the adsorbate, in triple- and quadruple-zeta bases, in the DFT code (36 atoms): 85 s on one H200.", "MP2 on capped clusters or the adsorbate, in triple- and quadruple-zeta bases, in the DFT code (5 atoms): 8 s on 16 vCPUs (AMD EPYC).", "the RPA on PBEsol's orbitals, for capped clusters or the adsorbate, in triple- and quadruple-zeta bases, in the DFT code (36 atoms): 77 s on one H200.", "the RPA on PBEsol's orbitals, for capped clusters or the adsorbate, in triple- and quadruple-zeta bases, in the DFT code (5 atoms): 8 s on 16 vCPUs (AMD EPYC).", "CCSD(T) on capped clusters or the free adsorbate, in a triple-zeta basis, in the DFT code (36 atoms): 29 s on one H200.", "CCSD(T) on capped clusters or the free adsorbate, in a triple-zeta basis, in the DFT code (5 atoms): 14 s on 16 vCPUs (AMD EPYC).", "the RPA on PBEsol's orbitals, in the DFT code, 2 runs (120 to 125 atoms): 54 to 67 s each on one H200.", "the RPA on PBEsol's orbitals, for the free adsorbate, in the DFT code (5 atoms): 23 s on one H100."]}